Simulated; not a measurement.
{"formula": "C15H11Cl2NO2", "space_group": "P-1", "property": "effective masses", "method": {"name": "r²SCAN+rVV10 without spin–orbit coupling or phonons, as the bare bands' conductivity masses, averaged over each edge's carriers at 300 K", "program": "The DFT code and BoltzTraP2 26.3.1"}, "notes": ["A carrier's mass is the harmonic mean over directions.", "The distance to the next band is the least at one k-point, among the states within 0.1 eV of the edge.", "Values are capped at 50 mₑ. A heavier mass is only rough, and the interpolation's noise can make it far too light.", "Coordinates of k are in the reciprocal axes of the conventional cell.", "The remaining notes are on the crystal's structure and ground state.", "In a crystal of molecules, the gap in r²SCAN+rVV10 was typically 35 to 45% narrower than by G₀W₀ in our tests."], "structure": {"cell": {"a": 5.932, "b": 9.845, "c": 11.604, "alpha": 83.22, "beta": 77.62, "gamma": 81.85}, "sites": [["C", "2i", 0.0122, 0.1034, 0.2647], ["C", "2i", 0.0281, 0.5661, 0.3473], ["C", "2i", 0.0701, 0.2203, 0.1855], ["C", "2i", 0.0808, 0.1996, 0.7265], ["C", "2i", 0.0977, 0.6659, 0.8215], ["C", "2i", 0.1043, 0.8417, 0.3122], ["C", "2i", 0.1148, 0.338, 0.7109], ["C", "2i", 0.1825, 0.9798, 0.2748], ["C", "2i", 0.2066, 0.6082, 0.3904], ["C", "2i", 0.2086, 0.8932, 0.6623], ["C", "2i", 0.2475, 0.7448, 0.3709], ["C", "2i", 0.3165, 0.6651, 0.7491], ["C", "2i", 0.3692, 0.7775, 0.6685], ["C", "2i", 0.372, 0.3036, 0.0207], ["C", "2i", 0.3785, 0.7296, 0.0429], ["H", "2i", -0.0013, 0.5417, 0.6408], ["H", "2i", 0.0575, 0.578, 0.8836], ["H", "2i", 0.1918, 0.1255, 0.7726], ["H", "2i", 0.2515, 0.371, 0.746], ["H", "2i", 0.2535, 0.9809, 0.6002], ["H", "2i", 0.3153, 0.5333, 0.4373], ["H", "2i", 0.279, 0.6494, 0.0299], ["H", "2i", 0.3922, 0.7782, 0.3988], ["H", "2i", 0.3781, 0.7281, 0.137], ["H", "2i", 0.405, 0.1342, 0.1377], ["H", "2i", 0.4454, 0.5762, 0.7559], ["O", "2i", 0.2622, 0.4078, 0.9824], ["O", "2i", 0.3935, 0.987, 0.2494], ["N", "2i", 0.2922, 0.2162, 0.1151], ["Cl", "2i", 0.2321, 0.8924, 0.9981], ["Cl", "2i", 0.3599, 0.2273, 0.4259]], "relaxed_in": "r²SCAN+rVV10", "starting_structure": "a measured one from the Crystallography Open Database"}, "values": {"electron_mass_mₑ": 4.3, "electron_masses_by_direction_mₑ": {"at 26° from a": 2.2, "along [1−10]": 4.4, "normal to the ab plane": 44}, "electron_density_of_states_mass_mₑ": 4.2, "effective_density_of_conduction_states_at_300_K_per_cm3": 2.1e+20, "conduction_bottom_at": "zone-boundary point k = (0.5, 0, 0)", "distance_to_the_next_conduction_band_eV": 0.02, "hole_mass_mₑ": 3.2, "hole_masses_by_direction_mₑ": {"along a": 1.1, "at 10° from [1−1−1]": 15, "at 6° from [01−1]": "over 50"}, "hole_density_of_states_mass_mₑ": 5.5, "effective_density_of_valence_states_at_300_K_per_cm3": 3.3e+20, "valence_top_at": "zone-boundary point k = (0, 0, 0.5)", "distance_to_the_next_valence_band_eV": 0.0}, "ground_state": {"method": "r²SCAN+rVV10", "program": "dft", "energy_above_hull_meV_per_atom": 260, "magnetic_order": "none"}, "notes_on_the_results": {"notes": ["Holes, whose edge lies at the zone-boundary point k = (0, 0, 0.5): 1.15 mₑ along a, 15.4 at 10° from [1−1−1] and 92 at 6° from [01−1], with a harmonic mean of 3.18. Their density-of-states mass, with all bands and valleys, is 5.52 mₑ. At the edge's own wavevector, the next band lies 0.06 eV lower. Among the states within 0.1 eV of the edge, that vertical distance falls to zero.", "The remaining notes are on the crystal's structure and ground state.", "Its volume ends 7% smaller than in the measured structure from which it began. The calculation leaves out thermal and zero-point expansion."], "on_the_method": {"known_error": "We have no test on crystals of molecules or on bands as narrow as its electrons' and holes', whose masses depend strongly on the functional, and whose real carriers often hop as small polarons."}}, "run_times": {"this_property": ["r²SCAN+rVV10 single point with band energies, 5 runs (62 atoms, 16 k-points): from 34 s (bands at 43 k-points) to 97 s (bands at 266 k-points) on 16 vCPUs (Intel Xeon), summing to 5.0 min.", "BoltzTraP2, band interpolation and Boltzmann transport (62 atoms, 4 bands, 562 irreducible k-points): 4 s on 4 vCPUs (Intel Xeon).", "Together these used 81 vCPU-minutes."]}}